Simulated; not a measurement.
{"formula": "AuAlS2", "space_group": "Cmme", "property": "band gap", "method": {"name": "HSE06, without phonons or spin–orbit coupling, but for the values that name the coupling", "program": "dft", "known_error": "In our tests on 150 semiconductors to which it gave 1 to 4 eV, HSE06 missed the measured gap by 0.3 eV on average, and was up to about 1 eV too narrow in ionic ones."}, "notes": ["The change that spin–orbit coupling makes to the gap is from HSE06 made self-consistent with it.", "In our tests on 16 gaps under 4 eV, HSE06 with the coupling was 0.2 eV narrower than measured on average, and it can be 1 eV narrower in an ionic crystal.", "Coordinates of k are in the reciprocal axes of the conventional cell."], "caution": "The crystal's structure or ground state is in some doubt; see the notes after the results.", "structure": {"cell": {"a": 6.013, "b": 14.176, "c": 4.238}, "sites": [["Au", "4g", 0, 0.25, 0.1699], ["Al", "4a", 0.25, 0, 0], ["S", "8m", 0, 0.0903, 0.2632]], "relaxed_in": "r²SCAN+rVV10", "starting_structure": "a calculated one from the Alexandria database"}, "values": {"band_gap_eV": 3.06, "gap_type": "indirect", "valence_top_at": "Γ", "conduction_bottom_at": "zone-boundary point k = (0, 1, 0)", "least_direct_gap_eV": 3.1, "least_direct_gap_at": "zone-boundary point k = (0, 1, 0)", "band_gap_with_spin_orbit_eV": 2.93, "least_direct_gap_with_spin_orbit_eV": 3.0}, "ground_state": {"method": "r²SCAN+rVV10", "program": "dft", "energy_above_hull_meV_per_atom": 134, "band_gap_eV": 2.45, "band_gap_with_spin_orbit_eV": 2.36, "magnetic_order": "none"}, "notes_on_the_results": {"notes": ["The remaining notes are on the crystal's structure and ground state.", "The crystal's relaxation moved far from the starting structure.", "The crystal lies 134 meV per atom above another structure of this formula, one from OQMD in space group R-3m."]}, "run_times": {"this_property": ["HSE06 single point with band energies, 2 runs (8 atoms): 8 s (24 k-points, bands at 1 k-point) and 19 s (48 k-points, bands at 4 k-points) on 16 vCPUs.", "HSE06+SOC single point with band energies (8 atoms, 24 k-points, bands at 1 k-point): 28 s on 16 vCPUs (AMD EPYC).", "Together these used 15 vCPU-minutes."]}}